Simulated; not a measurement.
{"formula": "NiFe2O4", "space_group": "Imma", "property": "the electronic and static permittivities, Born charges and optical vibrations at Γ", "method": {"name": "the dielectric response, starting from the crystal as relaxed in r²SCAN+U (U = 2.4 eV on Ni and 2.5 eV on Fe)", "program": "our DFT code", "run_in": "r²SCAN+U, with HSE06's ε∞", "as_run": ["Our DFT code calculated the vibrations at Γ and the Born charges in r²SCAN+U, from the forces and the Berry phases with atoms moved, for the relaxed crystal, in its magnetic order. Perturbation theory here doesn't take that functional with spin, so the electronic permittivity is HSE06's, on the same structure. In our tests HSE06's electronic permittivity was 5% below the measured one in MnO, and 7 to 25% below PBEsol+U's in four oxides."], "by_quantity": ["birefringence: HSE06, on the structure from r²SCAN+U, of the electrons alone, at long wavelengths; in size", "electronic permittivity: HSE06, on the structure from r²SCAN+U", "refractive index: HSE06, on the structure from r²SCAN+U, of the electrons alone, at long wavelengths"], "in_general": "Perturbation theory gives the electronic permittivity and, except in most magnets, the Born charges. Where it can't take the ground state's functional, another stands in. Harmonic vibrations give the ions' part. Against measurements, r²SCAN's electronic permittivity was typically 5% off (HSE06's 2%), at worst 31% high or 66% low, and the top frequency 3%. Across 120 crystals, r²SCAN's static permittivity was typically 4% off below 20, and 21% above. Our DFT code gives the electrons' response and force constants. A repeat uses VASP. Our own scripts take slopes where runs give only forces or Berry phases, impose symmetry and sum rules, find the modes, and apply Gonze and Lee's formulas.", "caveats": ["The real crystal is a cubic inverse spinel, with Ni and Fe mixed on the octahedral sites. This is an ordered model of it, in Imma, whose a and b axes lie at 45° to the cube's."]}, "notes": ["Our DFT code calculated the vibrations at Γ and the Born charges in r²SCAN+U, from the forces and the Berry phases with atoms moved, for the relaxed crystal, in its magnetic order. Perturbation theory here doesn't take that functional with spin, so the electronic permittivity is HSE06's, on the same structure. In our tests HSE06's electronic permittivity was 5% below the measured one in MnO, and 7 to 25% below PBEsol+U's in four oxides."], "values": {"electronic_permittivity": "5.34 (in HSE06, on the structure from r²SCAN+U)", "static_permittivity": 13.2, "refractive_index": "2.311 (in HSE06, on the structure from r²SCAN+U)", "birefringence": "0.064 (in HSE06, on the structure from r²SCAN+U)", "lowest_optical_vibration_at_Γ_in_cm⁻¹": "149 (in r²SCAN+U)", "highest_vibration_at_Γ_without_the_longitudinal_shift_in_cm⁻¹": "701 (in r²SCAN+U)", "highest_vibration_at_Γ_with_the_longitudinal_shift_in_cm⁻¹": 707}, "structure": {"cell": {"a": 5.931, "b": 5.904, "c": 8.333}, "sites": [["Ni", "4a", 0, 0, 0], ["Fe", "4c", 0.25, 0.25, 0.25], ["Fe", "4e", 0, 0.25, 0.6211], ["O", "8h", 0, 0.0145, 0.2481], ["O", "8i", 0.2411, 0.25, 0.0095]], "relaxed_in": "r²SCAN+U (U = 2.4 eV on Ni and 2.5 eV on Fe)", "starting_structure": "a calculated one from the Materials Project"}, "notes_on_the_results": {"notes": ["Electronic permittivity ε∞, with the ions held: 5.45 along a, 5.16 along b and 5.41 along c, with a mean of 5.34. Well below the gap and above the vibrations, the mean gives a refractive index of 2.311, and the birefringence is 0.064.", "Born charges in e, as means over directions: Ni +1.95 (principal values +1.62, +2.09 and +2.13), Fe1 +3.79 (principal values +3.31, +3.88 and +4.17), Fe2 +3.27, O1 −2.32 (principal values −3.12, −2.14 and −1.70), O2 −2.18 (principal values −3.11, −1.87 and −1.55).", "Static permittivity, with the ions free and the cell held: 15.0 along a, 11.9 along b and 12.8 along c, with a mean of 13.2. Of the 7.91 that the ions add to the mean, 1.17 comes from the vibration at 371 cm⁻¹ (kinetic energy 68% O, 18% Ni and 15% Fe), 1.12 from that at 332 cm⁻¹ (40% Ni, 36% O and 23% Fe) and 1.11 from that at 367 cm⁻¹ (52% O, 26% Ni and 22% Fe). The lowest vibration that adds 0.1 or more is at 151 cm⁻¹ (67% Fe and 25% Ni), and adds 0.22. The polar vibrations' mean frequency, weighted by what each adds and taken over inverse squares, is 321 cm⁻¹.", "Optical vibrations at Γ, without the longitudinal shift, run from 149 to 701 cm⁻¹, and number 39. The lowest one's kinetic energy is 67% Fe and 24% Ni, and the highest one's 100% O. With the field that a long polar wave brings, the highest frequency in any direction is 707 cm⁻¹, and that vibration's kinetic energy is 81% O and 17% Fe.", "For comparison, the crystal was relaxed again and calculated wholly in PBEsol, with a U of 3.5 eV on Fe and 6.2 eV on Ni. Its volume there is 0.6% smaller. That gives a mean electronic permittivity of 6.88 and a static one of 15.6, with the lowest vibration at 139 cm⁻¹."]}, "run_times": {"this_calculation": ["Our DFT code, r²SCAN+U finite-difference Γ-point phonons with their ground state (14 atoms, 5×5×5 k-mesh, spin-polarised): 5.9 min on 16 vCPUs (Intel Xeon).", "Our DFT code, r²SCAN+U single point with Berry-phase polarisation, 11 runs (14 atoms, 5×5×5 k-mesh, spin-polarised): 48 to 94 s each on 4 vCPUs (AMD EPYC), summing to 14 min.", "Our DFT code, r²SCAN+U single point with Berry-phase polarisation, 6 runs (14 atoms, 5×5×5 k-mesh, spin-polarised): 39 to 96 s each on 16 vCPUs, summing to 7.8 min.", "Our DFT code, HSE06 single point (14 atoms, 3×3×3 k-mesh, spin-polarised): 1.9 min on 16 vCPUs (AMD EPYC).", "Our DFT code, HSE06 DFPT permittivity and Born charges with their ground state (14 atoms, 3×3×3 k-mesh, 6×6×6 k-mesh for the field's response in a reduced basis, 2×2×2 k-mesh for the exact exchange in that response, spin-polarised): 32 min on 16 vCPUs (AMD EPYC).", "Our DFT code, PBEsol+U single point, 2 runs (14 atoms, spin-polarised): 13 s (4×4×4 k-mesh) and 33 s (300 k-points) on 4 vCPUs (Intel Xeon).", "Our DFT code, PBEsol+U relaxation (14 atoms, 4×4×4 k-mesh, spin-polarised, 5 steps): 46 s on 4 vCPUs (Intel Xeon).", "Our DFT code, PBEsol+U single point with band energies (14 atoms, 300 k-points, bands at 93 k-points, spin-polarised): 15 s on 16 vCPUs (Intel Xeon).", "Our DFT code, PBEsol+U single point with band energies (14 atoms, 300 k-points, bands at 4 k-points, spin-polarised): 38 s on 4 vCPUs (Intel Xeon).", "Our DFT code, PBEsol+U DFPT Γ-point phonons, permittivity and Born charges with their ground state (14 atoms, 5×5×5 k-mesh, 6×6×6 k-mesh for the field's response in a reduced basis, spin-polarised): 4.3 min on 16 vCPUs (AMD EPYC).", "Together these used 15 vCPU-hours."]}}